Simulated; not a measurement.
{"material": "amorphous SiO₂/largely crystalline HfO₂ with an oxide layer of 75% Li and 25% Ca", "family": "dipole layers between amorphous silica and largely crystalline hafnia", "design": {"dopant": "Li", "codopant": "Ca", "share": 25}, "added_cations_1e14_per_cm2": {"Ca": 1.81, "Li": 5.44}, "method": "Learned potentials made this structure. NEP89 quenched the two films, and PET-MAD relaxed them, and then, with every mass set to 25 u, melted the middle of the stack at 5000 K, held it at 3200 K for 4.5 ps, cooled it to 1400 K in 9 ps and then to 100 K, and relaxed it. r²SCAN at 500 eV (PAW, Γ point, dipole correction) then relaxed it for up to 12 steps, towards 0.12 eV/Å. Atoms tagged 0 stayed where the potentials put them, and those tagged 2 moved as one body. The undoped stacks' and crystalline oxides' values were calculated beforehand in the DFT code, with the same PAW files. A threshold shift is the vacuum step of a blank, which is the same stack with a layer of HfO₂, less this stack's.", "check_against_measurements": "This method missed its check: for six elements, differences between mean shifts were 0.32 V off, where 0.25 was allowed and predicting no change gives 0.44. That supports a large change's direction, and not its size. The other quantities are unchecked. No measured shift was compared for Ca. No measured shift was compared for Li.", "limits": "There is no silicon channel, gate metal or fixed charge, and the layer was put at the interface by hand. The potentials have no explicit long-range electrostatics. PET-MAD's energies favour large dipoles more than r²SCAN's do, so it probably exaggerates differences between layers. The slab's free faces can set its gap. The melt's height is fixed by an assumed volume for each oxide, which the added thickness mostly repeats.", "note": "This is one small glass. Its step scatters from glass to glass by 0.6 to 1.2 V, depending on the layer, so only the mean of many is a prediction. A state's shares are as the DFT code divides it among the atoms, and another division would give other shares.", "zero_of_the_shifts": "The blank only adds HfO₂ to HfO₂, which should shift nothing, yet its vacuum step lies 0.26 ± 0.05 V from that of the stack with no layer, for an unknown cause. So the zero of these shifts is unsure by about that much, and those from the blank were mostly more negative than the measured ones.", "threshold_shift_of_all_cells_V": {"mean": -0.872, "standard_error": 0.086, "cells": 127, "mean_from_the_stack_with_no_layer": -0.613}, "r2SCAN": {"vacuum_step_hafnia_less_silica_eV": -0.59, "slab_gap_eV": 4.279, "highest_filled_state_shares": {"O": 0.94, "Si": 0.0, "Hf": 0.05, "Li": 0.0, "Ca": 0.01}, "lowest_empty_state_shares": {"O": 0.48, "Si": 0.01, "Hf": 0.46, "Li": 0.03, "Ca": 0.01}, "threshold_shift_V": -0.178, "largest_force_left_eV_per_angstrom": 0.09, "dopants": {"Ca": {"effective_coordination_number": 5.46, "oxygen_bond_angstrom": 2.297, "share_of_its_oxygens_on_Si": 0.5, "share_of_its_oxygens_on_Hf": 0.75}, "Li": {"effective_coordination_number": 2.55, "oxygen_bond_angstrom": 1.928, "share_of_its_oxygens_on_Si": 0.73, "share_of_its_oxygens_on_Hf": 0.6}}, "Si_O_Si_bridges": 42, "oxygens_on_one_Si": 13, "O_O_bonds": 0}, "structure_from_the_learned_potentials": {"cell_angstrom": [10.5, 10.5, 28.0], "elements": "O Si Si O O Si Si O O Si O O O O O O Si Si O O O O O Si O O O O O Si O O Si Si Si O O O O O Si O Si O O Si O Si O O O O O O Si Si Si O Si O Si O O O O O Si Si Si O O O O O Hf O O O O O Hf O Hf O Hf O O O O Hf O O O O O Hf O Hf Hf O Hf O O Hf Hf O O O O Hf O O Hf O O Hf Hf O Hf Hf O Hf Hf O O O Hf O O O O Hf O Hf O O Hf Hf O O O O O O O O Li O O Li Li O Ca Li Ca Li Li", "tags": "1000100101101101111100110000111110100111001011001001100111001011001001112222122121212212112222211222212112121122122112121111112121122112221111111111111111111", "positions_angstrom": [[0.914, 3.509, 10.657], [0.858, 0.258, 6.656], [0.683, 7.931, 6.308], [0.767, 7.976, 7.938], [9.757, 1.575, 15.067], [5.648, 7.048, 6.562], [1.409, 3.101, 6.721], [2.583, 8.254, 12.392], [6.904, 7.275, 5.51], [3.993, 1.559, 11.925], [10.004, 9.688, 12.682], [8.52, 2.298, 8.183], [4.505, 5.485, 12.675], [5.2, 0.371, 11.599], [2.857, 6.079, 8.027], [3.205, 0.882, 13.113], [2.531, 9.615, 16.175], [4.282, 4.128, 13.574], [8.371, 7.744, 11.269], [2.171, 8.77, 9.944], [10.346, 3.455, 6.462], [1.143, 9.414, 5.774], [4.751, 2.932, 12.481], [9.341, 9.081, 11.317], [4.306, 6.373, 5.906], [8.108, 4.556, 6.962], [7.948, 8.412, 7.594], [8.141, 2.042, 5.71], [8.78, 2.863, 10.748], [7.74, 2.653, 9.537], [9.44, 5.189, 11.54], [2.121, 6.226, 10.547], [5.36, 6.435, 11.678], [8.178, 8.204, 5.974], [6.582, 0.123, 10.719], [1.36, 10.481, 8.178], [1.685, 6.778, 5.78], [3.044, 1.833, 10.589], [6.181, 9.481, 9.571], [0.263, 7.749, 11.549], [8.206, 0.493, 6.264], [6.148, 6.028, 7.71], [9.499, 3.043, 14.349], [6.993, 0.261, 7.358], [7.963, 3.32, 14.015], [1.811, 7.688, 11.126], [1.627, 2.932, 8.308], [8.802, 3.104, 6.787], [10.04, 9.495, 9.864], [5.395, 8.51, 7.292], [6.852, 3.969, 9.213], [7.967, 10.199, 11.387], [4.654, 6.458, 10.136], [9.749, 0.4, 6.778], [2.838, 5.842, 6.433], [2.224, 3.039, 9.828], [8.311, 6.185, 10.917], [6.85, 5.687, 11.552], [6.639, 9.308, 8.027], [1.596, 1.596, 6.088], [10.024, 3.658, 11.462], [2.412, 4.269, 6.148], [5.389, 7.964, 12.083], [6.695, 1.529, 9.954], [9.667, 7.594, 5.784], [8.064, 9.692, 5.269], [3.294, 5.737, 9.557], [0.899, 9.18, 9.029], [7.376, 5.182, 8.279], [8.322, 6.03, 9.285], [10.274, 2.952, 12.88], [3.401, 4.154, 9.743], [4.559, 6.471, 20.92], [4.229, 8.22, 22.731], [3.081, 9.97, 22.305], [7.038, 4.721, 22.684], [8.264, 4.762, 18.883], [9.482, 8.223, 22.728], [7.081, 9.974, 20.725], [1.105, 6.378, 13.761], [0.417, 1.221, 21.198], [9.898, 8.327, 15.072], [5.674, 4.72, 21.206], [5.998, 6.089, 16.86], [3.084, 2.97, 22.302], [1.786, 4.726, 22.681], [1.029, 10.133, 16.759], [7.087, 6.465, 20.723], [3.525, 0.334, 15.826], [7.169, 10.108, 18.528], [4.557, 2.971, 20.912], [4.555, 9.973, 20.92], [9.808, 6.474, 20.915], [1.784, 1.221, 22.671], [9.482, 4.726, 22.731], [1.834, 10.034, 18.731], [0.69, 6.448, 16.826], [8.337, 6.471, 22.308], [5.672, 1.223, 21.21], [9.48, 1.216, 22.726], [8.335, 2.972, 22.313], [8.48, 7.016, 17.3], [1.831, 2.975, 20.718], [2.091, 2.939, 18.535], [0.75, 8.293, 13.618], [7.087, 2.971, 20.727], [5.175, 4.173, 14.9], [9.807, 2.975, 20.923], [8.48, 2.926, 16.926], [9.762, 1.4, 17.212], [9.801, 9.971, 20.91], [7.04, 8.22, 22.677], [1.573, 5.176, 15.118], [1.831, 9.968, 20.718], [1.836, 6.47, 20.718], [7.285, 3.022, 18.612], [7.012, 6.342, 18.587], [4.226, 1.225, 22.731], [4.623, 4.609, 17.094], [3.084, 6.47, 22.306], [3.385, 2.885, 16.907], [4.699, 1.259, 17.326], [1.965, 6.258, 18.412], [3.018, 5.758, 16.477], [0.749, 4.805, 19.035], [3.022, 8.832, 17.527], [0.422, 4.725, 21.204], [2.327, 8.764, 14.852], [1.788, 8.223, 22.675], [2.735, 3.906, 14.025], [0.745, 8.197, 18.934], [8.335, 9.97, 22.307], [7.038, 1.225, 22.686], [10.016, 8.216, 16.992], [3.232, 4.704, 18.718], [4.228, 4.716, 22.726], [0.421, 8.224, 21.2], [5.67, 8.222, 21.206], [8.392, 1.315, 18.813], [0.589, 1.132, 19.034], [3.159, 1.066, 18.679], [5.899, 2.898, 17.086], [5.845, 1.215, 19.102], [0.687, 2.86, 17.184], [10.277, 4.269, 15.106], [6.088, 10.375, 16.911], [4.606, 8.543, 10.355], [8.923, 9.851, 17.436], [5.762, 4.68, 19.032], [6.984, 3.895, 12.62], [2.757, 1.85, 14.705], [6.33, 8.256, 19.05], [9.729, 4.75, 17.303], [9.227, 0.475, 13.653], [4.163, 9.355, 13.452], [7.223, 6.976, 15.856], [6.858, 3.286, 15.464]]}, "structure_after_r2SCAN": {"cell_angstrom": [10.5, 10.5, 28.0], "elements": "O Si Si O O Si Si O O Si O O O O O O Si Si O O O O O Si O O O O O Si O O Si Si Si O O O O O Si O Si O O Si O Si O O O O O O Si Si Si O Si O Si O O O O O Si Si Si O O O O O Hf O O O O O Hf O Hf O Hf O O O O Hf O O O O O Hf O Hf Hf O Hf O O Hf Hf O O O O Hf O O Hf O O Hf Hf O Hf Hf O Hf Hf O O O Hf O O O O Hf O Hf O O Hf Hf O O O O O O O O Li O O Li Li O Ca Li Ca Li Li", "tags": "1000100101101101111100110000111110100111001011001001100111001011001001112222122121212212112222211222212112121122122112121111112121122112221111111111111111111", "positions_angstrom": [[0.902, 3.486, 10.674], [0.858, 0.258, 6.656], [0.683, 7.931, 6.308], [0.767, 7.976, 7.938], [9.632, 1.436, 15.045], [5.648, 7.048, 6.562], [1.409, 3.101, 6.721], [2.525, 8.15, 12.42], [6.904, 7.275, 5.51], [3.945, 1.492, 11.898], [9.955, 9.617, 12.703], [8.52, 2.298, 8.183], [4.482, 5.4, 12.681], [5.171, 0.335, 11.571], [2.857, 6.079, 8.027], [3.133, 0.795, 13.057], [2.368, 9.55, 16.165], [4.2, 4.045, 13.575], [8.33, 7.716, 11.27], [2.149, 8.758, 9.969], [10.346, 3.455, 6.462], [1.143, 9.414, 5.774], [4.686, 2.856, 12.482], [9.33, 9.036, 11.309], [4.306, 6.373, 5.906], [8.108, 4.556, 6.962], [7.948, 8.412, 7.594], [8.141, 2.042, 5.71], [8.778, 2.843, 10.729], [7.731, 2.648, 9.535], [9.415, 5.156, 11.555], [2.073, 6.202, 10.516], [5.324, 6.383, 11.709], [8.178, 8.204, 5.974], [6.571, 0.111, 10.719], [1.36, 10.481, 8.178], [1.685, 6.778, 5.78], [3.021, 1.796, 10.556], [6.184, 9.467, 9.569], [0.213, 7.71, 11.517], [8.206, 0.493, 6.264], [6.148, 6.028, 7.71], [9.403, 2.906, 14.329], [6.993, 0.261, 7.358], [7.868, 3.192, 13.99], [1.768, 7.652, 11.125], [1.627, 2.932, 8.308], [8.802, 3.104, 6.787], [10.031, 9.491, 9.862], [5.395, 8.51, 7.292], [6.852, 3.969, 9.213], [7.944, 10.168, 11.395], [4.623, 6.44, 10.164], [9.749, 0.4, 6.778], [2.838, 5.842, 6.433], [2.208, 3.024, 9.833], [8.286, 6.152, 10.929], [6.822, 5.653, 11.56], [6.639, 9.308, 8.027], [1.596, 1.596, 6.088], [10.004, 3.623, 11.476], [2.412, 4.269, 6.148], [5.35, 7.905, 12.147], [6.691, 1.518, 9.954], [9.667, 7.594, 5.784], [8.064, 9.692, 5.269], [3.272, 5.72, 9.562], [0.899, 9.18, 9.029], [7.376, 5.182, 8.279], [8.319, 6.019, 9.293], [10.222, 2.885, 12.881], [3.387, 4.138, 9.752], [4.384, 6.293, 20.926], [4.054, 8.043, 22.737], [2.906, 9.793, 22.311], [6.863, 4.543, 22.691], [8.098, 4.582, 18.886], [9.308, 8.046, 22.734], [6.906, 9.797, 20.731], [0.991, 6.254, 13.754], [0.242, 1.043, 21.205], [9.772, 8.179, 15.071], [5.499, 4.542, 21.212], [5.86, 5.932, 16.861], [2.909, 2.793, 22.309], [1.611, 4.549, 22.687], [0.861, 10.013, 16.758], [6.912, 6.287, 20.729], [3.354, 0.269, 15.786], [6.996, 9.938, 18.521], [4.382, 2.793, 20.918], [4.38, 9.796, 20.926], [9.633, 6.297, 20.921], [1.61, 1.043, 22.677], [9.307, 4.549, 22.738], [1.682, 9.894, 18.742], [0.532, 6.272, 16.819], [8.162, 6.294, 22.314], [5.497, 1.046, 21.216], [9.305, 1.039, 22.733], [8.16, 2.794, 22.319], [8.343, 6.849, 17.316], [1.656, 2.797, 20.725], [1.92, 2.79, 18.549], [0.642, 8.171, 13.635], [6.912, 2.794, 20.733], [5.074, 4.047, 14.91], [9.632, 2.797, 20.929], [8.305, 2.749, 16.913], [9.599, 1.228, 17.209], [9.626, 9.794, 20.916], [6.866, 8.043, 22.683], [1.445, 5.063, 15.127], [1.656, 9.79, 20.724], [1.661, 6.293, 20.724], [7.122, 2.846, 18.612], [6.859, 6.174, 18.592], [4.051, 1.048, 22.737], [4.472, 4.465, 17.119], [2.909, 6.292, 22.312], [3.216, 2.757, 16.922], [4.532, 1.117, 17.337], [1.778, 6.077, 18.441], [2.879, 5.627, 16.497], [0.569, 4.625, 19.036], [2.908, 8.792, 17.505], [0.247, 4.548, 21.21], [2.188, 8.678, 14.852], [1.613, 8.045, 22.681], [2.645, 3.836, 13.999], [0.604, 8.023, 18.914], [8.16, 9.793, 22.313], [6.863, 1.048, 22.692], [9.873, 8.052, 16.999], [3.064, 4.554, 18.745], [4.053, 4.539, 22.732], [0.246, 8.047, 21.206], [5.495, 8.045, 21.213], [8.229, 1.143, 18.811], [0.411, 0.947, 19.044], [2.993, 0.932, 18.698], [5.733, 2.736, 17.085], [5.675, 1.044, 19.104], [0.509, 2.685, 17.211], [10.172, 4.115, 15.118], [5.927, 10.232, 16.9], [4.618, 8.518, 10.412], [8.752, 9.665, 17.44], [5.591, 4.522, 19.028], [6.865, 3.804, 12.624], [2.636, 1.762, 14.644], [6.165, 8.084, 19.052], [9.553, 4.58, 17.296], [9.037, 0.274, 13.726], [4.057, 9.288, 13.494], [7.108, 6.793, 15.857], [6.742, 3.122, 15.467]]}, "run_times": ["melt and quench of 2 cells with the learned potential PET-MAD, 64 runs (157 atoms): 1,968 to 5,883 s each on 4 vCPUs (AMD EPYC, Intel Xeon).", "r²SCAN relaxation, 127 runs (157 atoms): 94 to 970 s each on 16 vCPUs (AMD EPYC, Intel Xeon).", "HSE06 single point, 4 runs (157 atoms): 369 to 795 s each on 16 vCPUs (AMD EPYC, Intel Xeon)."]}